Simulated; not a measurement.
{"material": "amorphous In₈₈Si₆Zn₆ oxide", "nominal_atomic_percent": {"In": 35.2, "O": 60.0, "Si": 2.4, "Zn": 2.4}, "how_its_cells_were_made": "The learned potential PET-MAD-S 1.6 cooled 6 melts of about 101 atoms (starting temperature 3000 to 3500 K) at 65 to 210 K/ps, with its pressure corrected to DFT's, to 45% of their starting temperature, and then to 300 K in a few ps. VASP, in r²SCAN+rVV10 without spin, then relaxed each glass's atoms and volume at 0 K. Springs kept the hot anions from pairing. So fast a quench leaves more disorder than a real glass has, and the composition may really crystallise or unmix.", "cell": "Number 6 of 6. One cell's values scatter about the glass's.", "atoms_in_the_cell": {"In": 34, "O": 59, "Si": 3, "Zn": 2}, "structure": {"method": "A learned potential's quench, last relaxed in r²SCAN+rVV10 by our DFT code.", "cubic_cell_side_angstrom": 10.88, "positions_angstrom": {"In": [[0.61, 8.69, 9.57], [3.2, 3.48, 3.99], [3.04, 8.86, 0.91], [0.54, 0.28, 7.16], [2.81, 9.07, 6.45], [5.49, 5.73, 2.91], [4.12, 3.39, 0.11], [8.47, 7.04, 3.58], [7.97, 10.79, 2.74], [6.39, 5.29, 8.93], [9.03, 1.76, 5.65], [3.27, 6.28, 8.66], [10.87, 8.53, 1.93], [6.15, 2.67, 3.41], [5.13, 6.17, 5.9], [10.39, 4.43, 3.29], [9.66, 3.67, 8.48], [6.97, 1.62, 8.44], [5.34, 0.42, 5.86], [7.92, 4.73, 5.89], [6.41, 7.7, 0.63], [10.85, 7.05, 6.8], [0.24, 1.25, 2.67], [10.37, 0.55, 10.5], [5.4, 0.22, 0.66], [5.35, 8.92, 3.37], [5.4, 9.08, 8.69], [1.05, 4.01, 6.44], [8.05, 9.46, 6.04], [1.62, 6.05, 0.43], [7.81, 3.09, 0.32], [2.86, 0.16, 3.84], [1.82, 6.56, 3.87], [3.22, 0.63, 9.26]], "O": [[3.75, 5.77, 4.29], [1.32, 7.96, 5.25], [4.7, 7.49, 1.85], [9.98, 5.02, 6.76], [3.78, 1.43, 0.24], [8.06, 3.04, 7.14], [3.97, 10.21, 2.23], [6.32, 0.08, 9.62], [4.55, 4.76, 7.69], [4.19, 7.61, 7.22], [8.29, 4.85, 9.76], [6.8, 10.02, 4.45], [2.06, 0.11, 5.83], [3.24, 2.7, 8.74], [6.69, 1.77, 1.53], [7.3, 0.45, 6.72], [6.58, 9.62, 1.62], [4.58, 1.61, 4.3], [0.88, 10.16, 3.25], [4.16, 9.63, 4.92], [8.55, 4.99, 4.01], [0.63, 2.04, 0.58], [7.8, 1.62, 4.01], [1.16, 0.34, 9.11], [9.85, 10.66, 5.83], [10.4, 2.51, 4.19], [3.02, 3.26, 6.15], [6.01, 4.37, 4.71], [1.61, 5.8, 7.44], [9.31, 7.89, 5.52], [4.21, 10.45, 7.6], [4.63, 3.86, 2.26], [6.3, 7.21, 4.33], [1.96, 7.47, 2.01], [8.85, 2.0, 9.68], [0.92, 9.75, 0.46], [7.29, 6.23, 1.82], [9.14, 8.98, 3.02], [8.13, 8.05, 10.44], [2.36, 7.6, 10.0], [10.59, 6.6, 3.12], [9.55, 3.71, 1.32], [5.5, 7.08, 9.66], [10.73, 7.18, 0.23], [0.17, 4.31, 9.99], [0.98, 8.93, 7.57], [5.3, 2.23, 7.16], [6.88, 6.03, 7.07], [1.32, 4.6, 4.44], [7.41, 8.78, 7.95], [9.51, 0.52, 1.53], [9.72, 7.47, 8.57], [2.15, 1.96, 3.09], [10.79, 2.35, 7.14], [9.57, 9.95, 9.19], [3.3, 5.15, 10.48], [6.05, 3.44, 9.99], [1.08, 4.41, 1.61], [4.12, 9.72, 10.27]], "Si": [[0.14, 3.57, 0.56], [4.04, 3.19, 7.43], [8.63, 8.63, 9.02]], "Zn": [[9.26, 6.29, 10.41], [10.74, 9.27, 4.68]]}}, "density": {"method": "The volume that VASP's r²SCAN+rVV10 gave after the learned potential's quench.", "known_error": "It was 4% from the measured density (root mean square) in 45 oxide glasses and dense films.", "g_per_cm3": 6.53}, "thermal_conductivity": {"method": "Calculated by the harmonic theory of Allen and Feldman, in r²SCAN+rVV10 without spin, by our plane-wave PAW DFT code. That relaxed the cell's atoms again at its volume, to 0.003 eV/Å, and found its force constants by perturbation theory, at 500 eV and Γ. They were interpolated to 4×4×4 wavevectors, with the long-ranged forces of the Born charges. A mode's diffusivity sums its couplings to the others by the heat flux, and we gave that sum's delta function a Gaussian's standard deviation of 1 meV, which is four spacings of the lower half of the modes. The modes have Bose–Einstein statistics, and the structure is frozen at every temperature. Anharmonicity, the long free paths of sound waves, any electrons' heat and a film's interfaces are left out.", "known_error": "It usually reads low, and it failed its check on films. For about 55 bulk oxide glasses at room temperature, it gave a median 0.8 of the measured value, and 0.65 to 1.1 for eight in ten. About a quarter of those were measured as diffusivities, which we multiplied by our own heat capacities. For 19 oxide and nitride films the median was 0.8 too, but that range was 0.5 to 1.6, and it predicted the changes between one laboratory's films no better than assuming none. In–Zn and In–Ga–Zn oxides read 0.45 to 0.75, and no oxide of Hf or Zr could be checked. Other temperatures are nearly unchecked, and the cold values can be much lower still, as Si₃N₄'s was at 100 K.", "at_300_k_w_per_m_k": 0.732, "along_x_y_and_z_at_300_k_w_per_m_k": [0.753, 0.703, 0.739], "by_temperature_w_per_m_k": {"100 K": 0.425, "150 K": 0.552, "200 K": 0.637, "250 K": 0.694, "300 K": 0.732, "400 K": 0.777, "500 K": 0.801, "600 K": 0.815}}, "dielectric_response": {"method": "Perturbation theory in r²SCAN+rVV10 by our DFT code, on a shifted 2×2×2 mesh, with the ions' part from the harmonic modes at Γ. One soft mode can dominate that part in a cell.", "known_error": "These weren't themselves checked against measurements. In 356 oxide cells both constants were a median 2% above those of a method in VASP, whose static constant erred by about 25% against measured oxides. That one was 1.6 to 1.8 times too high for five of nine films with much La or Zr, and only 0.4 to 0.6 of the four highest measured constants, those of Nb₂O₅, SrTa₂O₆, LaLuO₃ and a bismuth borate.", "electronic_dielectric_constant": 4.31, "static_dielectric_constant": 13.5, "mean_born_charges_e": {"In": 3.25, "O": -2.1, "Si": 3.15, "Zn": 2.14}}, "notes_on_the_results": {"remarks": ["1 of the 6 melts showed Bragg peaks at first, and ended amorphous only when cooled again, faster."]}, "run_times": ["r²SCAN+rVV10 relaxation, perturbation theory with a field and Allen–Feldman sums in our DFT code (98 atoms): 724 s on 16 vCPUs (AMD EPYC)."]}